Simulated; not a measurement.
{"formula": "RbUO3F", "space_group": "P2_1/m", "property": "refractive index and optical absorption", "method": {"name": "r²SCAN by independent particles, moved to HSE06's gap, without excitons, local fields, phonons or spin–orbit coupling", "program": "dft", "known_error": "In our tests on 54 crystals with direct gaps over 1.2 eV, it missed the refractive index measured below the gap by 3% on average, while Abbe numbers were about a quarter too high, and absorption near the edge was often only half the measured."}, "notes": ["The onsets share the error of HSE06's gap.", "Coordinates of k are in the reciprocal axes of the conventional cell.", "The remaining notes are on the crystal's structure and ground state.", "Where empty 5f levels set the gap, that in r²SCAN can be far narrower than a hybrid functional's, and we haven't tested it against measurement.", "With spin–orbit coupling a gap in r²SCAN is usually too narrow, so it needn't be nearer the real one than the gap without."], "caution": "Some of these results are doubtful; see the notes after them.", "values": {"refractive_index_at_long_wavelengths": 1.87, "electronic_permittivity": 3.5, "refractive_index_at_589_nm": 1.92, "refractive_index_at_589_nm_by_polarisation": {"at 58° from c": 1.89, "along b": 1.92, "at 21° from a": 1.96}, "birefringence_at_long_wavelengths": 0.092, "birefringence_at_589_nm": 0.064, "abbe_number": 21, "onset_of_direct_absorption_at_1_per_μm_eV": 3.9, "onset_above_band_gap_eV": 0.02, "onset_of_direct_absorption_at_10_per_μm_eV": 4.11, "direct_absorption_at_589_nm_per_μm": 0, "efficiency_of_an_ideal_solar_cell_0.5_μm_thick_by_direct_absorption_percent": 0.1}, "structure": {"cell": {"a": 7.26, "b": 4.142, "c": 8.306, "beta": 126.73}, "sites": [["Rb", "2e", 0.2418, 0.25, 0.2552], ["U", "2e", 0.2784, 0.25, 0.7746], ["O", "2e", 0.0854, 0.25, 0.8494], ["O", "2e", 0.4522, 0.25, 0.6799], ["O", "2e", 0.5694, 0.25, 0.106], ["F", "2e", 0.978, 0.25, 0.4121]], "relaxed_in": "r²SCAN", "starting_structure": "a calculated one, made by putting other elements into a structure from the Materials Project or the Crystallography Open Database and relaxing it with the learned potential PET-OMat"}, "ground_state": {"method": "r²SCAN", "program": "dft", "energy_above_hull_meV_per_atom": 0, "magnetic_order": "none"}, "notes_on_the_results": {"notes": ["Every transition is moved up by 1.55 eV, which makes the least direct gap 3.90 eV, as in HSE06. The band gap in HSE06 is 3.88 eV, and without phonons nothing is absorbed between the two.", "The transition across r²SCAN's least direct gap, at a point near k = (0.02, 0, 0.23), is weak: its Kane energy 2|p|²/m is 0.02 eV, as a mean over polarisations. No transition at that point up to 3.0 eV higher has a mean Kane energy of 1 eV.", "Some polarisation reaches 1 per μm at 3.90 eV, and at 4.37 eV all of them do, a spread of 0.46 eV. The first polarisation lies along b and the last at 16° from a, 90° apart.", "Up to 11 eV, the mean ε₂, smoothed by 0.1 eV, has peaks of 4.0 at 4.6 eV, 1.5 at 6.3 eV and 2.7 at 8.2 eV.", "With an empty 5f shell, the real absorption can begin far under HSE06's gap. UO₃'s begins about 1 eV under it (Wei et al., Chem. Sci. 16, 6744, 2025), and uranyl salts absorb from 2.5 eV (Skrodzki et al., Sci. Rep. 8, 11629, 2018), though our HSE06 gives UO₂F₂ a gap of 5.0 eV. If p, d or f levels of uranium form a band edge, spin–orbit coupling mixes them, which can brighten a weak or forbidden transition, though not one that parity forbids, and can shrink the spread between polarisations. r²SCAN misplaces the f levels of uranium, so the transitions from or to them are unreliable.", "Spin–orbit coupling, which is left out, narrows the least direct gap by 0.48 eV, and may move the onsets by as much.", "A uranyl group also absorbs light from about 2.5 eV (Skrodzki et al., 2018, Sci. Rep. 8, 11629), by an excitation within the group, which a band gap leaves out.", "The remaining notes are on the crystal's structure and ground state.", "The crystal's relaxation moved far from the starting structure."]}, "run_times": {"this_property": ["HSE06 single point with band energies (12 atoms, 48 k-points, bands at 6 k-points): 4.0 min on 16 vCPUs (Intel Xeon).", "r²SCAN single point with independent-particle optics (12 atoms, 80 k-points, 113 bands, k·p interpolation between the k-points): 56 s on 4 vCPUs (AMD EPYC).", "r²SCAN single point with independent-particle optics (12 atoms, 80 k-points, 1 k-point for the optics, 43 empty bands): 20 s on 4 vCPUs (AMD EPYC).", "Together these used 69 vCPU-minutes."]}}